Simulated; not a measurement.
{"formula": "Ag(BF4)2", "space_group": "C2/m", "property": "a calculation that gave no result", "of": {"calculation": "magnetocrystalline anisotropy", "settings": {"functional": "r2SCAN", "self-consistent": false}}, "method": {"name": "magnetocrystalline anisotropy, for the crystal as relaxed in r²SCAN+rVV10", "program": "dft"}, "notes": ["The remaining notes are on the crystal's structure and ground state.", "Without a U, the gap in r²SCAN+rVV10 of a compound with moments on an open d shell can be several times too narrow.", "r²SCAN+rVV10 can choose the wrong magnetic order, or give one to a crystal that really has none."], "structure": {"cell": {"a": 9.684, "b": 5.398, "c": 5.094, "beta": 109.8}, "sites": [["Ag", "2a", 0, 0, 0], ["B", "4i", 0.2007, 0, 0.6811], ["F", "4i", 0.1706, 0, 0.379], ["F", "4i", 0.3496, 0, 0.7976], ["F", "8j", 0.1333, 0.2069, 0.7497]], "relaxed_in": "r²SCAN+rVV10", "starting_structure": "a calculated one from the Alexandria database"}, "ground_state": {"method": "r²SCAN+rVV10", "program": "dft", "energy_above_hull_meV_per_atom": 27, "magnetic_order": "antiferromagnetic"}, "notes_on_the_results": {"notes": ["The anisotropy is not settled, since second variation couldn't be solved, and self-consistent runs alone aren't made for an order of so low a symmetry. The finest k-mesh has 64 points, with a smearing of 0.05 eV."]}, "run_times": {"this_calculation": ["r²SCAN single point with force-theorem magnetic anisotropy, stopped by an error (22 atoms, 64 k-points, spin-polarised): 54 s on 16 vCPUs (AMD EPYC).", "r²SCAN single point (22 atoms, 64 k-points, spin-polarised): 17 s on 16 vCPUs (AMD EPYC).", "pymatgen, Ewald sums of magnetic dipoles: 2 s on 4 vCPUs (AMD EPYC).", "Together these used 19 vCPU-minutes."]}}